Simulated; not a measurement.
{"formula": "MgCu2Au", "space_group": "Pmmn", "property": "optical response and colour of a metal", "method": {"name": "r²SCAN", "program": "dft", "known_error": "In our tests on 21 metals, its reflectance near 633 nm missed the measured one by 4 percentage points in the median, but by 19 to 28 in copper, TiN and AuAl₂, and in an earlier test by 38 in VN."}, "notes": ["The spectrum is that of independent particles, without local fields or spin–orbit coupling. The free electrons' damping isn't calculated, but taken as 0.1 eV. The transitions between bands are smeared by 0.1 eV, and their lifetimes, which would smooth peaks and dips, are left out.", "A reflectance is a flat surface's at normal incidence, and the colour is that of its mirror reflection in daylight. They and ε are means over polarisations. The film is free-standing and has that mean ε, and the sunlight is AM1.5G. The sphere is far smaller than the wavelength, and a value for a range is a mean over photon energy.", "r²SCAN puts the filled d bands of Cu and Au too high, so any transitions from them begin too low, in a true metal by some tenths of an eV.", "The lowest plasmon is taken as the first energy at which ε₁ rises through zero with an ε₂ under 2, or under 5 if that zero is sharp."], "structure": {"origin_choice": 2, "cell": {"a": 4.432, "b": 5.484, "c": 4.738}, "sites": [["Mg", "2a", 0.25, 0.25, 0.1626], ["Cu", "4e", 0.25, 0.5007, 0.6591], ["Au", "2b", 0.25, 0.75, 0.1807]], "relaxed_in": "r²SCAN", "starting_structure": "a calculated one from the Open Quantum Materials Database"}, "values": {"unscreened_plasma_energy_of_free_electrons_eV": 7.59, "least_unscreened_plasma_energy_over_polarisations_eV": 7.15, "polarisation_of_plasmon_and_onset": "along a", "lowest_plasmon_eV": null, "interband_onset_eV": null, "reflectance_percent": {"450 nm": 61, "550 nm": 76, "633 nm": 80, "650 nm": 80}, "permittivity_at_633_nm": {"ε1": -16, "ε2": 10}, "interband_ε2": {"0.5 eV": 51, "0.75 eV": 48, "1 eV": 36, "1.25 eV": 16, "1.5 eV": 12, "2 eV": 9.0, "3 eV": 5.9, "5 eV": 4.0}, "plasmonic_quality_−ε1/ε2_at_633_nm": 1.6, "colour_CIELAB": {"L*": 90, "a*": -1, "b*": 12, "C*": 12}, "sunlight_absorbed_by_an_opaque_piece_percent": 20, "daylight_through_a_10_nm_film_percent": 38, "width_of_hyperbolic_range_eV": 0.0, "absorption_of_a_small_sphere_in_water_um2_per_um3": {"400 to 700 nm": 26, "700 to 1350 nm": 1.9}, "mean_interband_ε2_from_800_to_2500_nm": 32}, "ground_state": {"method": "r²SCAN", "program": "dft", "energy_above_hull_meV_per_atom": 92, "magnetic_order": "none"}, "notes_on_the_results": {"notes": ["The free electrons' plasma energy is 7.59 eV (8.3 along a, 7.2 along b and 7.3 along c). The plasmon is given for light polarised along a, where the crystal conducts best. That polarisation's ε₁ first rises through zero at 8.82 eV, but with an ε₂ of 2.1 that is too damped to count as a plasmon. With such a loss a zero counts only if its width is under a fifth of its energy, and this one's width is 8.05 eV. That polarisation has no plasmon up to 21 eV.", "For light polarised along a, the ε₂ of the transitions between bands is already over 1 at 0.3 eV, the lowest energy that is looked at, so no onset is given.", "At 633 nm, by axis, ε is −16 + 5.8i along a, −18 + 7.9i along b and −15 + 17i along c. Depending on the polarisation, it reflects 86% along a, 84% along b and 71% along c, a contrast of 14 points by the unrounded values.", "The absorption of a small sphere of it in water has no strong, clear peak between 0.5 and 5 eV, but rises to 119 μm² per μm³ by 5 eV. The sphere's plasmon needs ε₁ near −3.5 and a small ε₂."]}, "run_times": {"this_property": ["r²SCAN single point with independent-particle optics (8 atoms, 504 k-points, 252-point k-mesh for the optics, 106 bands, k·p interpolation between the k-points): 62 s on 4 vCPUs (AMD EPYC)."]}}